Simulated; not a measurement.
{"step": "Zr(CH3)2Cp2* → Zr(CH3)2(Cp)* + (Cp)*", "abbreviations": {"Cp": "cyclopentadienyl, C5H5"}, "face": "D0₂₃-ZrAl₃(110)", "about": "Part of a network of reactions for the thermal atomic layer deposition of ZrAl3 on itself. The slab was cut from the crystal at rev-vdW-DF2's lattice (a = 4.007, c = 17.296 Å), and is 8.6 Å thick, with its lowest 57% of atoms held and Al outermost. In rev-vdW-DF2 it had the lowest surface energy of 26 endings of 5 low-index faces that aren't polar, each in its smallest cell, at chemical potentials midway between those of the film's equilibria with its two neighbouring solids. In rev-vdW-DF2's tests of this slab with Cl, CO and an adatom, a finer k-mesh than the energies' moved an energy of adsorption by up to 0.03 eV (1.9%), a wider cell (where the site was the same) by 0.01 eV (0.7%), and more held layers by 0.05 eV (3.6%), where the percentages are of those energies' mean size. The film is taken to be this form of the crystal, though it may grow in another, or be amorphous.", "method": "Plane-wave PAW DFT in our DFT code. rev-vdW-DF2 made the structures and vibrations, from starts that learned potentials proposed, and r²SCAN+rVV10, optB88-vdW and RPBE are single points on those structures. optB88-vdW is close kin to rev-vdW-DF2, so their agreement shows little, and RPBE has no dispersion, so it binds large fragments too weakly. A star marks what is adsorbed. Each fragment is alone in its cell on a clean face, where a film that grows is crowded and rough. Energies are electronic, with no zero-point energy unless they say so. The slab is Al110Zr30, with its lowest 80 atoms held, in a cell of 2.45 nm² by 27.5 Å, with a dipole correction. Its k-mesh is 2×2 shifted for structures and 2×2 shifted for energies, which are extrapolated from a Gaussian smearing of 0.2 eV. Each energy had a search for lower electronic states. rev-vdW-DF2's also tested for a magnet, and the other methods have spin only where it found one. Wavenumbers are with the slab held still, so by the reduced mass the stretch of a bond to one of its atoms is too low, by up to about half where that atom is much the lighter. Reactants and products are each at their lowest found, and apart, from runs that aren't among those timed here. For a metal complex that any cycle doses, a whole silane, H2, O2, O3 and N2O, that is only among the forms in which it lands from the gas. Free molecules and solids were relaxed in rev-vdW-DF2 too, in cells and meshes of their own, and each method has one cutoff for them and the slab. Atoms count as bonded within 1.22 times the sum of their covalent radii plus 0.1 Å, and hollows of different stacking aren't told apart.", "search": "The learned potential PET-MAD began 32 scans, and refined the lowest, which it also tried at 24 other places. Another learned potential climbed from 32 copies of the lowest tops. A second search began from a low pose of Zr(CH3)2Cp2* that DFT had relaxed. DFT tried 2 of the lowest paths, and a lower one may exist. Moves between sites and conformers are taken to be faster than the step. One calculator jumped between all these structures, which is the likely cause of any warning on its trajectory's energy.", "known_errors": ["Against 15 barriers of small molecules on Ru, Rh, Ir and NiAl, derived from measurements (three are those of functionals that match molecular beams, one of them RPBE), the mean absolute error was 0.41 eV (46% of the mean size) in rev-vdW-DF2, 0.50 (55%) in r²SCAN+rVV10, 0.35 (39%) in optB88-vdW and 0.16 (18%) in RPBE. On average rev-vdW-DF2 put the 7 from the gas 0.56 eV (77%) too low, the 5 splittings on the surface 0.29 eV (31%) too low and the 3 recombinations 0.28 eV (22%) too high. In rev-vdW-DF2, 29 differences between them of over 0.2 eV (0.87 on average) were 58% off, and 86% had the right sign. So rev-vdW-DF2 missed our pass mark (0.2 eV and 25%, with differences under 50% off and 85% right in sign). RPBE met it. Trends between faces are barely tested. No measured case had a halogen, a precursor or a large ligand, or was on Mo or a silicide.", "In all 26 whole reactions that were checked against tabulated enthalpies (of metal halides, carbonyls and RuO₄), all four methods put the way from the gaseous precursor to the film too far uphill, by a mean 1.6 to 1.9 eV a molecule (47% to 57% of the mean size). Their spread doesn't show this error, and how it's shared among the steps is unknown.", "A random 162 steps were searched again on PET-MAD alone, about three times as hard and from another seed. In rev-vdW-DF2 its top was over 0.1 eV lower (about 14% of a typical barrier) in 24, and that much higher in 11. Only 10 of the lower ones were converged saddles that lead to the products, and those were at most 0.5 eV lower.", "As a test of the program alone, VASP made r²SCAN+rVV10 single points on the same structures for 1099 steps of smaller fragments without spin. Its barriers differed from our DFT code's by a mean 0.004 eV (0.6% of their mean size), and by at most 0.03."], "outcome": "The top is a saddle that was converged on DFT's forces, with a negative curvature along its mode. DFT relaxations from its two sides gave the structures before and after it. Those could stop at 0.05 eV/Å, so either may be a shelf and no true minimum. The saddle's mode hardly changes the reacting Zr–C distance, so it's mainly another motion, such as a turn, a slide or an approach to the slab.", "reaction_energy_eV": {"rev-vdW-DF2": -0.79, "r²SCAN+rVV10": -0.76, "optB88-vdW": -0.67, "RPBE": -0.3, "range": "0.49 eV, 78% of their mean size (0.12 eV without RPBE)", "signs": "agree"}, "in_rev-vdW-DF2": {"apart": {"Zr(CH3)2Cp2*": "C to 1 Al", "Zr(CH3)2(Cp)*": "Zr to 5 Al; C to 1 Al (×2)", "(Cp)*": "C to 1 Al (×2)"}, "along_the_path": {"before": {"eV_against_the_top_on_the_structures_mesh": -1.03, "parting_Zr1–C24_Å": 2.56, "bonded": "Zr to 1 Al; C to 1 Al (×2)"}, "top": {"eV_against_the_top_on_the_structures_mesh": 0.0, "parting_Zr1–C24_Å": 2.41, "bonded": "Zr to 2 Al; C to 1 Al (×2)"}, "after": {"eV_against_the_top_on_the_structures_mesh": -1.21, "parting_Zr1–C24_Å": 5.11, "bonded": "Zr to 5 Al; C to 1 Al (×3)"}}, "at_the_top": {"bonds_to_the_slab_Å": {"Zr1–Al(s)": [2.87, 3.47], "C2–Al(s)": [2.06], "C6–Al(s)": [2.14]}, "own_bonds_Å": {"Zr1–C2": 2.66, "Zr1–H3": 2.34, "Zr1–H5": 2.32, "Zr1–C6": 2.45, "Zr1–H9": 2.23, "Zr1–C10": 2.53, "Zr1–C12": 2.56, "C10–C12": 1.42, "Zr1–C14": 2.53, "C12–C14": 1.41, "Zr1–C16": 2.5, "C14–C16": 1.43, "Zr1–C18": 2.52, "C10–C18": 1.42, "C16–C18": 1.42, "C20–C22": 1.4, "Zr1–C24": 2.41, "C22–C24": 1.44, "C24–C26": 1.44, "C20–C28": 1.41, "C26–C28": 1.41}, "bader_charge_e": -0.78, "bader_charges_e": {"Zr1": 1.77, "C2": -0.69, "C6": -0.77, "C10": -0.17, "C12": -0.13, "C14": -0.13, "C16": -0.16, "C18": -0.17, "C20": -0.04, "C22": -0.12, "C24": -0.29, "C26": -0.12, "C28": -0.08}, "work_function_eV": {"clean": 4.21, "with_it": 3.87}, "largest_move_of_a_slab_atom_Å": 0.24, "wavenumbers_cm-1": "84i 30 47 51 58 67 81 102 114 129 141 155 167 189 211 257 272 287 294 299 313 394 443 586 589 591 602 611 634 657 693 710 716 783 797 802 804 817 824 827 831 847 869 877 893 927 996 998 1002 1013 1045 1051 1057 1066 1111 1119 1234 1239 1250 1303 1324 1337 1350 1357 1361 1378 1383 1416 1420 1430 1438 2761 2815 2940 2948 3002 3024 3056 3084 3105 3110 3115 3115 3134 3135 3140 3154", "structure_Å": "Zr1 0.00 0.00 2.64; C2 -0.86 -2.38 1.81; H3 0.23 -2.18 1.84; H4 -1.19 -2.96 2.68; H5 -1.49 -1.48 1.67; C6 1.81 1.55 2.09; H7 1.77 2.57 1.67; H8 2.86 1.28 2.28; H9 1.38 1.68 3.12; C10 -2.40 0.72 3.01; H11 -3.10 0.66 2.18; C12 -2.16 -0.29 3.98; H13 -2.64 -1.27 4.01; C14 -1.18 0.18 4.87; H15 -0.78 -0.37 5.73; C16 -0.81 1.49 4.47; H17 -0.10 2.14 4.98; C18 -1.58 1.84 3.33; H19 -1.56 2.79 2.81; C20 3.29 -0.18 4.35; H21 3.99 0.56 4.71; C22 1.97 -0.36 4.80; H23 1.53 0.15 5.65; C24 1.37 -1.42 4.03; H25 0.57 -2.06 4.40; C26 2.37 -1.88 3.11; H27 2.28 -2.72 2.43; C28 3.54 -1.12 3.31; H29 4.48 -1.23 2.78; Al(s) 1.37 0.64 0.20; Al(s) -1.13 1.98 0.03; Al(s) -1.00 -3.13 -0.09"}}, "notes": ["Zr(CH3)2Cp2* is taken as it lands from the gas, with no full bond from its Zr to the slab. A form with one may be much lower, and may be the one in which it lands on another face.", "Whatever has over nine atoms other than H is in a wider cell than the rest. Each energy is taken against its own cell's clean slab.", "In RPBE the reactant lies above the free molecule at this structure, so that method's rates here mean little."], "run_times": ["a search for a fragment's poses with the learned potential PET-MAD (169 atoms): 1,990 s on 16 vCPUs (AMD EPYC).", "a search for a step's saddles with the learned potential PET-MAD, 2 runs (169 atoms): 6,200 to 6,952 s each on 16 vCPUs (Intel Xeon).", "rev-vdW-DF2 search for a saddle and its ends in our DFT code, with the learned potential PET-MAD choosing the steps, 3 runs (169 atoms): 717 to 8,566 s each on 16 vCPUs (AMD EPYC, Intel Xeon).", "rev-vdW-DF2 relaxation of a slab in our DFT code (140 atoms): 65 s on 16 vCPUs (AMD EPYC).", "rev-vdW-DF2 single point on a slab in our DFT code, with a search for lower electronic states, 3 runs (140 to 169 atoms): 54 to 376 s each on 16 vCPUs (AMD EPYC).", "r²SCAN+rVV10 single point on a slab in our DFT code, with a search for lower electronic states, 2 runs (140 to 169 atoms): 318 to 327 s each on 16 vCPUs (Intel Xeon).", "optB88-vdW single point on a slab in our DFT code, with a search for lower electronic states, 2 runs (140 to 169 atoms): 87 to 154 s each on 16 vCPUs (Intel Xeon).", "RPBE single point on a slab in our DFT code, with a search for lower electronic states, 2 runs (140 to 169 atoms): 33 to 159 s each on 16 vCPUs (AMD EPYC, Intel Xeon).", "searches for saddles and their ends with a learned potential, and not DFT (169 atoms): 34 s on one shared H100.", "rev-vdW-DF2 relaxation of a held top in our DFT code, with the learned potential PET-MAD choosing the steps (169 atoms): 233 s on 16 vCPUs (AMD EPYC).", "rev-vdW-DF2 force constants of an adsorbate by finite differences in our DFT code, 5 runs (169 atoms): 2,245 to 4,204 s each on 16 vCPUs (Intel Xeon)."]}